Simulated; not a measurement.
{"formula": "C17H11NO", "space_group": "Pc", "property": "orbital make-up of the electronic states", "method": {"name": "r²SCAN+rVV10, with Löwdin's projections of the states", "program": "our DFT code", "known_error": "In our tests on 61 crystals, our DFT code and VASP agreed within 0.05 eV on a centre and 1 point on a share nine times in ten, but another choice of orbitals often changes a share by 10 to 60% of itself, and typically moves a centre by 0.1 eV, or by 0.3 for an early metal's d and 0.7 for a metal's p."}, "notes": ["Our DFT code projects the states on free atoms' orbitals, made orthogonal by Löwdin's method, and our own script averages over energy, so counts and shares are approximate.", "A shell's centre is the mean energy of the middle 80% of its filled states, over all its element's atoms, and its marks are the means around their 10% and 90% points. Its count includes its share of the bonds, so a formally empty shell has one too.", "Energies are from the valence-band top, and states are counted down to −12 eV. A shell may have gaps between its marks, so its centre is a mean and needn't be a level. Weight in a distant band can pull a mark far out, and the centre too.", "The shares of the highest filled and the lowest empty state are means over any states that are degenerate with them. Those within 0.3 eV can differ, since a flatter band nearby can outweigh that state.", "The rest of the states lies in shells that aren't named, such as most elements' outer s, or in no orbital, as between the atoms."], "caution": "Some of these results are doubtful; see the notes after them.", "values": {"filled_shells": {"C 2p": {"electrons_per_atom": 2.7, "centre_eV": -5.31, "lower_mark_eV": -9.9, "upper_mark_eV": -1.6}, "H 1s": {"electrons_per_atom": 0.7, "centre_eV": -6.45, "lower_mark_eV": -10.3, "upper_mark_eV": -3.8}, "O 2p": {"electrons_per_atom": 4.2, "centre_eV": -6.18, "lower_mark_eV": -10.6, "upper_mark_eV": -2.6}, "N 2p": {"electrons_per_atom": 3.5, "centre_eV": -3.84, "lower_mark_eV": -5.3, "upper_mark_eV": -2.7}}, "shares_within_0.3_eV_of_the_valence_band_top_percent": {"C 2p": 94, "N 2p": 5, "the rest": 1}, "shares_within_0.3_eV_of_the_conduction_band_bottom_percent": {"C 2p": 87, "N 2p": 8, "O 2p": 2, "the rest": 3}, "shares_of_the_highest_filled_state_percent": {"C 2p": 94, "N 2p": 5, "the rest": 1}, "shares_of_the_lowest_empty_state_percent": {"C 2p": 88, "N 2p": 7, "O 2p": 2, "the rest": 3}}, "structure": {"cell": {"a": 3.727, "b": 5.708, "c": 26.777, "beta": 91.3}, "sites": [["C", "2a", 0, -0.0113, 0], ["C", "2a", 0.0118, 0.06, 0.5507], ["C", "2a", 0.1049, 0.2626, 0.9285], ["C", "2a", 0.1274, 0.2034, 0.9821], ["C", "2a", 0.1488, 0.1031, 0.0847], ["C", "2a", 0.2707, 0.3646, 0.0166], ["C", "2a", 0.265, 0.4784, 0.9147], ["C", "2a", 0.2793, 0.3151, 0.0673], ["C", "2a", 0.6202, 0.0873, 0.7115], ["C", "2a", 0.6771, 0.2558, 0.6754], ["C", "2a", 0.7224, 0.0166, 0.8074], ["C", "2a", 0.7309, 0.1359, 0.7608], ["C", "2a", 0.8402, 0.4707, 0.6872], ["C", "2a", 0.8823, 0.1628, 0.8421], ["C", "2a", 0.8971, 0.3528, 0.7712], ["C", "2a", 0.9374, 0.1234, 0.8938], ["C", "2a", 0.9541, 0.4766, 0.2357], ["H", "2a", 0.0817, 0.312, 0.2454], ["H", "2a", 0.1514, 0.0639, 0.1244], ["H", "2a", 0.3736, 0.4691, 0.5036], ["H", "2a", 0.3887, 0.4434, 0.0934], ["H", "2a", 0.4925, 0.078, 0.202], ["H", "2a", 0.5911, 0.2212, 0.6371], ["H", "2a", 0.6143, 0.1539, 0.316], ["H", "2a", 0.8217, 0.0407, 0.4057], ["H", "2a", 0.8885, 0.1409, 0.4745], ["H", "2a", 0.8792, 0.4018, 0.1578], ["H", "2a", 0.9112, 0.2272, 0.5636], ["O", "2a", -0.0096, 0.3691, 0.8204], ["N", "2a", 0.4079, 0.3461, 0.4064]], "relaxed_in": "r²SCAN+rVV10", "starting_structure": "a measured one from the Crystallography Open Database"}, "ground_state": {"method": "r²SCAN+rVV10", "program": "our DFT code", "energy_above_hull_meV_per_atom": 239, "magnetic_order": "none"}, "notes_on_the_results": {"notes": ["What a shell has below the lowest energy that is counted, as in the 2s bands of N, O and F, is left out, so its count can be short. That limit may run through a band here, so the marks and centres of H 1s and O 2p may depend on it.", "The remaining notes are on the crystal's structure and ground state.", "In our tests on crystals of molecules, so narrow a gap in r²SCAN+rVV10 was typically 25 to 40% narrower than HSE06's, which may itself be too narrow."]}, "run_times": {"this_property": ["Our DFT code, r²SCAN+rVV10 single point with density of states (60 atoms, 105 k-points, 450-point k-mesh for the density of states): 3.3 min on 16 vCPUs (AMD EPYC)."]}}